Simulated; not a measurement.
{"material": "SrZr₀.₅Ti₀.₅O₃/BiInO₃ on SrZr₀.₅Ti₀.₅O₃(001)", "family": "junctions of perovskite oxides", "design": {"substrate": "SrZr0.5Ti0.5O3", "face": "001", "first": "SrZr0.5Ti0.5O3", "second": "BiInO3"}, "junction": "SrZr₀.₅Ti₀.₅O₃/BiInO₃ on SrZr₀.₅Ti₀.₅O₃(001)", "structure": "perovskite", "substrate": "SrZr₀.₅Ti₀.₅O₃", "face": "(001)", "method": {"program": "dft", "version": "0.2.0 for most permittivities and relaxations of superlattices", "settings": "PAW at 520 eV. Each layer is relaxed in r²SCAN as a strained bulk crystal. Its band edges are those of a dielectric-dependent hybrid, which is PBE0 with its share of exact exchange set once to the inverse of the layer's electronic permittivity in r²SCAN. r²SCAN adds the shifts from a finer k-mesh and from spin–orbit coupling. The potentials at the atoms of an r²SCAN superlattice line up the two layers, whose middles are held while the interfaces relax, and the barriers are the mean of its two interfaces'."}, "check_against_measurements": {"summary": "The barrier for holes was compared with five measured junctions (Schafranek et al., 2011; Treske et al., 2015; Baniecki et al., 2017; Kim et al., 2019; Hoffmann et al., 2026), which are too few for a verdict. Two of the five are photoemission values that their authors think 0.3 and 0.4 eV too small, and two more junctions were left out since laboratories disagree. Its mean error was 0.58 eV in a value, more than the measured values' mean size of 0.34 eV, and 0.43 eV in a change between two junctions, which beats predicting no change (0.73 eV) only through one of the five. Two barriers calculated as 1.1 eV were measured as 0.16 and 0.30 eV, and one calculated as −0.54 eV as 0.15 eV. HSE06, which hadn't been chosen beforehand, did better on the same five, with 0.37 eV in a value and 0.16 eV in a change. The barrier for electrons did worse than predicting no change, with a mean error of 1.2 eV on six junctions, whose values were derived from valence offsets and gaps, or from tunnelling fits that their authors call underestimates (Kim et al., 2017 and 2019; Cho et al., 2021). Alloys and the gaps are unchecked.", "properties": {"barrier for holes": {"bar": "missed, with too few cases, an error in a change of 0.43 eV, against a bar of 0.35 and 0.73 for predicting no change, and an error in a value of 0.58 eV, against a bar of 0.17", "least_change_taken_as_resolved": "0.75 eV"}}, "failed": {"barrier for electrons": "an error in a change of 0.83 eV, against a bar of 0.13 and 0.27 for predicting no change"}}, "warnings": "An alloy is one small ordered cell, the interfaces are undoped, and the atoms don't vibrate. Whether a layer could be grown, or would relax its strain, separate or take another structure, is untested. Each bulk layer keeps a centre of inversion, so a ferroelectric is calculated unpolarised. The superlattice's free planes can polarise. In five junctions with a titanate, barring their moves in the plane changed the r²SCAN line-up by up to 0.05 eV. Relaxed in the DFT code's r²SCAN, eleven alloys' lattice constants lay from 0.1% below to 0.8% above the interpolated ones, so an alloy's strains can be out by that much. Two B cations in equal amounts are in rock-salt order, whose gap may be far from a random alloy's. The layers share an AO plane at one interface and a BO₂ plane at the other, and the barriers are the mean of the two. Those planes leave no charge even where the cations' valences differ, so any electron gas is left out.", "definitions": "The barrier for electrons is the second layer's conduction edge less the first's, and that for holes is the first's valence edge less the second's. Of the four methods, the last is the result, and the only one that the check against measurements speaks of. The substrate only sets the lattice in the plane. Strain is positive under tension, against a lattice that in an alloy is interpolated linearly between calculated ones.", "barriers_from_the_first_layer_into_the_second_eV": {"r²SCAN": {"electrons": 0.751, "holes": -0.735}, "HSE06": {"electrons": 0.535, "holes": -0.957}, "dielectric-dependent hybrid": {"electrons": 0.439, "holes": -1.077}, "that hybrid with spin–orbit coupling": {"electrons": 0.018, "holes": -1.052}}, "calculated_alignment": "between straddling and staggered, as one barrier is under 0.1 eV", "layers": [{"material": "SrZr₀.₅Ti₀.₅O₃", "is_an_ordered_model_of_an_alloy": true, "strains_along_the_cell_vectors_in_the_plane_percent": [0.0, 0.0], "principal_strains_in_the_plane_percent": [-0.0, -0.0], "strain_along_the_growth_percent": 0.02, "mean_bonds_A": {"Zr–O": 2.086, "Ti–O": 1.967}, "mean_B_O_B_angles_degrees": {"in the plane": 163.5, "across the plane": 162.3}, "electronic_permittivity_r2scan": 4.84, "share_of_exact_exchange": 0.207, "orbitals_of_the_edges_r2scan": {"valence": {"O 2p": 0.992}, "conduction": {"O 2p": 0.026, "Zr 4d": 0.277, "Ti 3d": 0.695}}, "gap_eV": {"r²SCAN": 3.151, "HSE06": 4.26, "dielectric-dependent hybrid": 4.608, "that hybrid with spin–orbit coupling": 4.598}, "structure_before_relaxing_A": {"symbols": ["O", "O", "O", "O", "O", "O", "O", "O", "O", "O", "O", "O", "Zr", "Ti", "Ti", "Zr", "Sr", "Sr", "Sr", "Sr"], "cell": [[5.668, 0.0, 0.0], [0.0, 5.668, 0.0], [0.0, 0.0, 8.016]], "positions": [[1.2753, 1.5587, -0.200394], [4.1093, 1.2753, 0.200394], [1.5587, 4.3927, -0.200394], [4.3927, 4.1093, 0.200394], [0.283408, 0.0, 2.004], [2.550592, 2.834, 2.004], [1.2753, 1.5587, 4.208394], [4.1093, 1.2753, 3.807606], [1.5587, 4.3927, 4.208394], [4.3927, 4.1093, 3.807606], [-0.283408, 0.0, 6.012], [3.117408, 2.834, 6.012], [0.0, 0.0, 0.0], [2.834, 2.834, 0.0], [0.0, 0.0, 4.008], [2.834, 2.834, 4.008], [2.834, 0.0, 2.004], [0.0, 2.834, 2.004], [2.834, 0.0, 6.012], [0.0, 2.834, 6.012]]}, "structure_after_relaxing_A": {"symbols": ["O", "O", "O", "O", "O", "O", "O", "O", "O", "O", "O", "O", "Zr", "Ti", "Ti", "Zr", "Sr", "Sr", "Sr", "Sr"], "cell": [[5.668, 0.0, 0.0], [0.0, 5.668, 0.0], [-0.014312, 0.0, 8.017658]], "positions": [[1.32167, 1.584506, 7.789135], [4.079656, 1.329941, 0.228865], [1.574032, 4.338059, 7.788793], [4.332018, 4.083494, 0.228523], [0.305485, 0.039366, 2.064684], [2.521359, 2.873366, 1.944144], [1.2385, 1.504059, 4.237694], [4.162826, 1.249494, 3.780306], [1.490862, 4.418506, 4.237351], [4.415188, 4.163941, 3.779964], [5.348203, -0.039366, 5.952973], [3.132329, 2.794634, 6.073513], [-0.0, 0.0, -0.0], [2.834, 2.834, -0.0], [-0.007156, 0.0, 4.008829], [2.826844, 2.834, 4.008829], [2.85059, -0.089559, 2.001351], [-0.023746, 2.744441, 2.007478], [2.803098, 0.089559, 6.016307], [0.009434, 2.923559, 6.01018]]}}, {"material": "BiInO₃", "is_an_ordered_model_of_an_alloy": false, "strains_along_the_cell_vectors_in_the_plane_percent": [-2.14, -2.14], "principal_strains_in_the_plane_percent": [-2.14, -2.14], "strain_along_the_growth_percent": 2.45, "mean_bonds_A": {"In–O": 2.168}, "mean_B_O_B_angles_degrees": {"in the plane": 139.2, "across the plane": 140.7}, "electronic_permittivity_r2scan": 5.74, "share_of_exact_exchange": 0.174, "orbitals_of_the_edges_r2scan": {"valence": {"O 2p": 0.766, "In 4d": 0.007, "Bi 6s": 0.202, "Bi 6p": 0.016}, "conduction": {"O 2s": 0.16, "O 2p": 0.067, "In 5s": 0.261, "In 5p": 0.057, "Bi 6s": 0.02, "Bi 6p": 0.434}}, "gap_eV": {"r²SCAN": 3.167, "HSE06": 3.838, "dielectric-dependent hybrid": 3.971, "that hybrid with spin–orbit coupling": 3.564}, "structure_before_relaxing_A": {"symbols": ["O", "O", "O", "O", "O", "O", "O", "O", "O", "O", "O", "O", "In", "In", "In", "In", "Bi", "Bi", "Bi", "Bi"], "cell": [[5.668, 0.0, 0.0], [0.0, 5.668, 0.0], [0.0, 0.0, 8.298052]], "positions": [[1.2753, 1.5587, -0.207454], [4.1093, 1.2753, 0.207454], [1.5587, 4.3927, -0.207454], [4.3927, 4.1093, 0.207454], [0.283396, 0.0, 2.074513], [2.550604, 2.834, 2.074513], [1.2753, 1.5587, 4.35648], [4.1093, 1.2753, 3.941572], [1.5587, 4.3927, 4.35648], [4.3927, 4.1093, 3.941572], [-0.283396, 0.0, 6.223539], [3.117396, 2.834, 6.223539], [0.0, 0.0, 0.0], [2.834, 2.834, 0.0], [0.0, 0.0, 4.149026], [2.834, 2.834, 4.149026], [2.834, 0.0, 2.074513], [0.0, 2.834, 2.074513], [2.834, 0.0, 6.223539], [0.0, 2.834, 6.223539]]}, "structure_after_relaxing_A": {"symbols": ["O", "O", "O", "O", "O", "O", "O", "O", "O", "O", "O", "O", "In", "In", "In", "In", "Bi", "Bi", "Bi", "Bi"], "cell": [[5.668, 0.0, 0.0], [0.0, 5.668, 0.0], [0.0, 0.0, 8.391782]], "positions": [[1.01254, 1.78177, 7.882876], [3.84654, 1.05223, 0.508907], [1.82146, 4.61577, 7.882876], [4.65546, 3.88623, 0.508907], [0.720838, 0.205828, 2.097946], [2.113162, 3.039828, 2.097946], [1.01254, 1.78177, 4.704798], [3.84654, 1.05223, 3.686985], [1.82146, 4.61577, 4.704798], [4.65546, 3.88623, 3.686985], [4.947162, -0.205828, 6.293837], [3.554838, 2.628172, 6.293837], [0.0, -0.0, -0.0], [2.834, 2.834, -0.0], [0.0, -0.0, 4.195891], [2.834, 2.834, 4.195891], [2.895506, -0.22088, 2.097946], [-0.061506, 2.61312, 2.097946], [2.772494, 0.22088, 6.293837], [0.061506, 3.05488, 6.293837]]}}], "superlattice": {"thicknesses_A": {"BiInO₃": 23.1, "SrZr₀.₅Ti₀.₅O₃": 26.1}, "atoms_held": [1, 3, 6, 8, 11, 14, 17, 20, 23, 26, 29, 31, 34, 36, 39, 42, 45, 48, 51, 53, 56, 59, 63, 66, 70, 73, 76, 79, 82, 85, 89, 92, 95, 98, 102, 105, 108, 111, 115, 118], "structure_before_relaxing_A": {"symbols": ["O", "O", "O", "O", "O", "O", "O", "O", "O", "O", "O", "O", "O", "O", "O", "O", "O", "O", "O", "O", "O", "O", "O", "O", "O", "O", "O", "O", "O", "O", "O", "O", "O", "In", "In", "In", "In", "In", "In", "In", "In", "In", "In", "In", "Bi", "Bi", "Bi", "Bi", "Bi", "Bi", "Bi", "Bi", "Bi", "Bi", "Bi", "O", "O", "O", "O", "O", "O", "O", "O", "O", "O", "O", "O", "O", "O", "O", "O", "O", "O", "O", "O", "O", "O", "O", "O", "O", "O", "O", "O", "O", "O", "O", "O", "O", "O", "O", "O", "O", "O", "O", "Zr", "Zr", "Zr", "Ti", "Ti", "Ti", "Ti", "Ti", "Ti", "Ti", "Zr", "Zr", "Zr", "Sr", "Sr", "Sr", "Sr", "Sr", "Sr", "Sr", "Sr", "Sr", "Sr", "Sr", "Sr", "Sr"], "cell": [[5.668, 0.0, 0.0], [0.0, 5.668, 0.0], [-0.046514, 0.0, 49.134789]], "positions": [[0.966026, 1.78177, 48.625883], [1.01254, 1.78177, 7.882876], [1.01254, 1.78177, 16.274658], [3.84654, 1.05223, 8.900689], [3.84654, 1.05223, 17.292471], [1.774946, 4.61577, 48.625883], [1.82146, 4.61577, 7.882876], [1.82146, 4.61577, 16.274658], [4.65546, 3.88623, 8.900689], [4.65546, 3.88623, 17.292471], [0.720838, 0.205828, 2.097946], [0.720838, 0.205828, 10.489728], [0.720838, 0.205828, 18.88151], [2.113162, 3.039828, 2.097946], [2.113162, 3.039828, 10.489728], [2.113162, 3.039828, 18.88151], [1.01254, 1.78177, 4.704798], [1.01254, 1.78177, 13.09658], [1.01254, 1.78177, 21.488362], [3.84654, 1.05223, 3.686985], [3.84654, 1.05223, 12.078767], [3.84654, 1.05223, 20.470549], [1.82146, 4.61577, 4.704798], [1.82146, 4.61577, 13.09658], [1.82146, 4.61577, 21.488362], [4.65546, 3.88623, 3.686985], [4.65546, 3.88623, 12.078767], [4.65546, 3.88623, 20.470549], [4.947162, 5.462172, 6.293837], [4.947162, 5.462172, 14.685619], [3.554838, 2.628172, 6.293837], [3.554838, 2.628172, 14.685619], [3.554838, 2.628172, 23.077401], [0.0, 0.0, -0.0], [0.0, 0.0, 8.391782], [0.0, 0.0, 16.783564], [2.834, 2.834, 8.391782], [2.834, 2.834, 16.783564], [0.0, 0.0, 4.195891], [0.0, 0.0, 12.587673], [0.0, 0.0, 20.979455], [2.834, 2.834, 4.195891], [2.834, 2.834, 12.587673], [2.834, 2.834, 20.979455], [2.895506, 5.44712, 2.097946], [2.895506, 5.44712, 10.489728], [2.895506, 5.44712, 18.88151], [5.606494, 2.61312, 2.097946], [5.606494, 2.61312, 10.489728], [5.606494, 2.61312, 18.88151], [2.772494, 0.22088, 6.293837], [2.772494, 0.22088, 14.685619], [0.061506, 3.05488, 6.293837], [0.061506, 3.05488, 14.685619], [0.061506, 3.05488, 23.077401], [1.332404, 1.584506, 24.853292], [1.318092, 1.584506, 32.87095], [1.30378, 1.584506, 40.888608], [4.076078, 1.329941, 25.31068], [4.061766, 1.329941, 33.328338], [4.047454, 1.329941, 41.345996], [4.079656, 1.329941, 0.228865], [1.584766, 4.338059, 24.85295], [1.570454, 4.338059, 32.870608], [1.556142, 4.338059, 40.888266], [4.32844, 4.083494, 25.310338], [4.314128, 4.083494, 33.327996], [4.299816, 4.083494, 41.345654], [4.332018, 4.083494, 0.228523], [0.301907, 0.039366, 27.146499], [0.287595, 0.039366, 35.164157], [0.273283, 0.039366, 43.181815], [2.517781, 2.873366, 27.025959], [2.503469, 2.873366, 35.043617], [2.489157, 2.873366, 43.061275], [1.234922, 1.504059, 29.319509], [1.22061, 1.504059, 37.337167], [1.206298, 1.504059, 45.354825], [4.159248, 1.249494, 28.862121], [4.144936, 1.249494, 36.879779], [4.130624, 1.249494, 44.897437], [1.487284, 4.418506, 29.319166], [1.472972, 4.418506, 37.336824], [1.45866, 4.418506, 45.354482], [4.41161, 4.163941, 28.861779], [4.397298, 4.163941, 36.879437], [4.382986, 4.163941, 44.897095], [5.358937, 5.628634, 23.01713], [5.344625, 5.628634, 31.034788], [5.330313, 5.628634, 39.052446], [5.316001, 5.628634, 47.070104], [3.128751, 2.794634, 31.155328], [3.114439, 2.794634, 39.172986], [3.100127, 2.794634, 47.190644], [-0.003578, 0.0, 25.081815], [-0.01789, 0.0, 33.099473], [-0.032202, 0.0, 41.117131], [2.830422, 2.834, 25.081815], [2.81611, 2.834, 33.099473], [2.801798, 2.834, 41.117131], [2.834, 2.834, 0.0], [-0.010734, 0.0, 29.090644], [-0.025046, 0.0, 37.108302], [-0.039358, 0.0, 45.12596], [2.823266, 2.834, 29.090644], [2.808954, 2.834, 37.108302], [2.794642, 2.834, 45.12596], [2.847012, 5.578441, 27.083166], [2.8327, 5.578441, 35.100824], [2.818388, 5.578441, 43.118482], [5.640676, 2.744441, 27.089293], [5.626364, 2.744441, 35.106951], [5.612052, 2.744441, 43.124609], [2.813832, 0.089559, 23.080464], [2.79952, 0.089559, 31.098122], [2.785208, 0.089559, 39.11578], [2.770896, 0.089559, 47.133438], [0.005856, 2.923559, 31.091995], [-0.008456, 2.923559, 39.109653], [-0.022768, 2.923559, 47.127311]]}, "structure_after_relaxing_A": {"symbols": ["O", "O", "O", "O", "O", "O", "O", "O", "O", "O", "O", "O", "O", "O", "O", "O", "O", "O", "O", "O", "O", "O", "O", "O", "O", "O", "O", "O", "O", "O", "O", "O", "O", "In", "In", "In", "In", "In", "In", "In", "In", "In", "In", "In", "Bi", "Bi", "Bi", "Bi", "Bi", "Bi", "Bi", "Bi", "Bi", "Bi", "Bi", "O", "O", "O", "O", "O", "O", "O", "O", "O", "O", "O", "O", "O", "O", "O", "O", "O", "O", "O", "O", "O", "O", "O", "O", "O", "O", "O", "O", "O", "O", "O", "O", "O", "O", "O", "O", "O", "O", "O", "Zr", "Zr", "Zr", "Ti", "Ti", "Ti", "Ti", "Ti", "Ti", "Ti", "Zr", "Zr", "Zr", "Sr", "Sr", "Sr", "Sr", "Sr", "Sr", "Sr", "Sr", "Sr", "Sr", "Sr", "Sr", "Sr"], "cell": [[5.668, 0.0, 0.0], [0.0, 5.668, 0.0], [-0.046514, 0.0, 49.134789]], "positions": [[1.194701, 1.743654, 48.865403], [1.01254, 1.78177, 7.882876], [1.03851, 1.78087, 16.258589], [3.84654, 1.05223, 8.900689], [3.960837, 1.146784, 17.405995], [1.77721, 4.479607, 48.933274], [1.82146, 4.61577, 7.882876], [1.842158, 4.63523, 16.276522], [4.65546, 3.88623, 8.900689], [4.694935, 3.883039, 17.273949], [0.690004, 0.186345, 2.110312], [0.720838, 0.205828, 10.489728], [0.699111, 0.297613, 18.845169], [2.227348, 3.019282, 2.02888], [2.113162, 3.039828, 10.489728], [2.116416, 3.017032, 18.835878], [1.057203, 1.762915, 4.713914], [1.01254, 1.78177, 13.09658], [1.016563, 1.790531, 21.510418], [3.960801, 1.125648, 3.541054], [3.84654, 1.05223, 12.078767], [3.86938, 1.082305, 20.502594], [1.862062, 4.626397, 4.653712], [1.82146, 4.61577, 13.09658], [1.900028, 4.735721, 21.107872], [4.6639, 3.885238, 3.649322], [4.65546, 3.88623, 12.078767], [4.728895, 3.786742, 20.829904], [4.951135, 5.460179, 6.278442], [4.947162, 5.462172, 14.685619], [3.567926, 2.61284, 6.280931], [3.554838, 2.628172, 14.685619], [3.329486, 2.755748, 23.111055], [0.017816, -0.019386, 0.050375], [0.0, 0.0, 8.391782], [-0.008373, 0.0055, 16.758458], [2.834, 2.834, 8.391782], [2.854182, 2.840193, 16.782418], [0.002721, -0.004322, 4.183031], [-0.0, 0.0, 12.587673], [0.017444, 0.032305, 20.945501], [2.852045, 2.817329, 4.155285], [2.834, 2.834, 12.587673], [2.74652, 2.834004, 20.957318], [2.864086, 5.410311, 1.982552], [2.895506, 5.44712, 10.489728], [2.811411, 5.434492, 19.001773], [5.557032, 2.607942, 2.050574], [5.606494, 2.61312, 10.489728], [5.57281, 2.570749, 18.856006], [2.766886, 0.20838, 6.284994], [2.772494, 0.22088, 14.685619], [0.068248, 3.040213, 6.277996], [0.061506, 3.05488, 14.685619], [-0.18723, 3.112357, 22.920401], [1.376561, 1.582762, 24.853603], [1.318092, 1.584506, 32.87095], [1.302714, 1.590012, 40.894856], [4.10934, 1.33899, 25.36108], [4.061766, 1.329941, 33.328338], [4.044187, 1.335059, 41.350165], [3.891503, 1.196149, 0.424462], [1.655455, 4.374501, 24.875774], [1.570454, 4.338059, 32.870608], [1.556354, 4.34152, 40.899652], [4.343456, 4.090521, 25.397788], [4.314128, 4.083494, 33.327996], [4.296838, 4.08692, 41.352564], [4.502596, 3.88511, 0.446868], [0.329697, 0.036431, 27.164103], [0.287595, 0.039366, 35.164157], [0.266021, 0.054067, 43.197063], [2.506399, 2.860472, 27.035281], [2.503469, 2.873366, 35.043617], [2.490013, 2.871897, 43.081296], [1.263502, 1.483353, 29.342488], [1.22061, 1.504059, 37.337167], [1.20091, 1.526526, 45.386464], [4.188383, 1.278019, 28.866554], [4.144936, 1.249494, 36.879779], [4.124776, 1.265085, 44.922424], [1.468352, 4.395362, 29.339039], [1.472972, 4.418506, 37.336824], [1.46629, 4.435017, 45.373209], [4.390174, 4.189874, 28.862258], [4.397298, 4.163941, 36.879437], [4.378939, 4.170658, 44.907267], [5.276637, 5.44402, 23.064044], [5.340479, 5.631011, 31.039322], [5.330313, 5.628634, 39.052446], [5.285247, 5.599307, 47.079809], [3.137048, 2.798555, 31.160269], [3.114439, 2.794634, 39.172986], [3.133752, 2.783195, 47.248103], [-0.012366, 0.030547, 25.111552], [-0.01789, 0.0, 33.099473], [-0.032523, 0.003921, 41.134043], [2.811666, 2.876035, 25.128979], [2.81611, 2.834, 33.099473], [2.801224, 2.837257, 41.120713], [2.725338, 2.811993, 0.014155], [-0.002958, 0.002649, 29.099641], [-0.025046, 0.0, 37.108302], [-0.052169, 0.025384, 45.177741], [2.827985, 2.837277, 29.106976], [2.808954, 2.834, 37.108302], [2.789122, 2.859719, 45.138909], [2.859755, 5.599655, 27.09222], [2.8327, 5.578441, 35.100824], [2.814612, 5.593017, 43.131035], [5.635501, 2.756839, 27.102568], [5.626364, 2.744441, 35.106951], [5.607545, 2.752454, 43.136643], [2.759852, 0.221429, 23.086214], [2.80144, 0.08475, 31.103639], [2.785208, 0.089559, 39.11578], [2.769842, 0.149884, 47.124162], [0.009159, 2.918612, 31.097063], [-0.008456, 2.923559, 39.109653], [-0.048945, 2.988684, 47.118575]]}}, "run_times": ["r²SCAN relaxation of a strained layer in the DFT code, 4 runs (20 atoms): 30 to 114 s each on 16 vCPUs (AMD EPYC, Intel Xeon).", "r²SCAN bands and permittivity of a strained layer in the DFT code, 2 runs (20 atoms): 75 to 116 s each on 16 vCPUs (AMD EPYC, Intel Xeon).", "r²SCAN, HSE06, dielectric-dependent hybrid and spin–orbit levels of a strained layer in the DFT code, 2 runs (20 atoms): 119 to 203 s each on 16 vCPUs (AMD EPYC, Intel Xeon).", "r²SCAN relaxation of the superlattice (120 atoms): 337 s on 16 vCPUs (Intel Xeon)."]}